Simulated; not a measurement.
{"film": "amorphous In–Ga–Zn oxide (In:Ga:Zn = 2:3:1)", "atoms_in_a_cell": {"In": 24, "Ga": 36, "Zn": 12, "O": 102}, "method": "Plane-wave PAW calculations in our DFT code, on periodic amorphous cells of about 72 metal atoms, which a learned potential quenched and r²SCAN relaxed. The other methods are single points there, and the nuclei are at rest. DD-PBE0 has 1/ε∞ of exact exchange, and HISS is a double range-separated hybrid. DD-RSH-CAM has Thomas and Fermi's range here, counting the d shells, which isn't fitted to ε(q) as the published method's is. In the gaps that share is 0.282 and that range 1.29 Å⁻¹, while for ε∞ DD-PBE0's share is 1.11 over r²SCAN's ε∞ of the cell. The structures are from the one k-point (¼, ¼, ¼), and the levels and masses from a 2×2×2 mesh that includes Γ. Permittivities are by perturbation theory, with the field on a shifted 2×2×2 mesh. The middle of the smooth cutoff is at 540 eV, or 510 in the hybrids and 570 in TASK, and the ageing's trials were at 330.", "film's_making": "The film is modelled by 8 cubic, periodic and stoichiometric cells of 174 atoms, with no surface and no hydrogen of their own. A learned potential cooled each from a melt, at 10 K/ps from 1,900 to 700 K, at no pressure. r²SCAN relaxed the cells to zero pressure, though a cube keeps a shear stress of about 1 GPa, and aged them: it put a vacancy (neutral, and +2) or a proton at each O, or a hydride beside each metal atom, relaxed, undid that and relaxed again, and kept any form that was over 0.04 eV lower with no O–O or metal–metal bond. A wider search can still find lower ones. A sputtered or ALD film isn't made so, and its structure may differ.", "definitions": "The gap is from the highest filled level to the lowest empty one. The former is a localised tail state, so it isn't a Tauc gap. An edge's zero is the electrostatic potential within 0.5 Å of the O nuclei, less the free atom's, as a mean. It depends on the PAW datasets, so only changes between films in one method mean anything. Those aren't band offsets, since the zero moves with O's neighbours, as a core level does. The mass is the mean of three at the conduction band's minimum, with no carriers. The ions' part is harmonic and at fixed strain, and one soft mode can raise it greatly, so a film's is its cells' median. A metal atom is bonded to each O within 2.65 Å for In, 2.4 for Ga and 2.5 for Zn. The number of atoms that a state is spread over is the inverse of the sum of their shares' squares. Bragg strength is the mean of the three largest |⟨exp(ik·r)⟩|², and crystal-like atoms are counted by Steinhardt's q₆, each for the more ordered of the cations and the anions. A cell that passed 0.35 or 25% was dropped.", "known_errors": "In one cell of InGaZnO₄, Γ alone gave gaps within 0.05 eV (1.1%) of this mesh's in r²SCAN, TASK, HSE06, PBE0, DD-RSH-CAM and G₀W₀, and finer meshes raised r²SCAN's ε∞ by 0.4%. G₀W₀'s gap there, at Γ, was 21% wider from HSE06 than from r²SCAN. Before any ageing, eight cells of InGaZnO₄ that were three times as large had mean gaps at Γ 11 ± 4% narrower in r²SCAN and 7 ± 2% in HSE06 than eight of this size (with standard errors). So the gap isn't converged in size, probably since a larger cell holds a deeper tail state. In r²SCAN those cells were 1.3 ± 0.8% denser, and their mean bonds 0.1 to 0.2% longer. For ten cells drawn at random across the films, r²SCAN in VASP (at 600 eV, with its own PAW datasets) gave gaps at Γ 1.2 to 2.7% narrower than our DFT code's, and pressures of 0.8 to 1.1 GPa, which our DFT code's stiffnesses turn into 0.8 to 1.2% more volume. With harder datasets, at 750 eV and Γ alone, one of them had −0.6 GPa.", "lab_check": "Against measured films, r²SCAN's densities of InGaZnO₄, In₂O₃ and Ga₂O₃ were 2.3% off and the peaks of six bond lengths 0.9% (root mean squares), within our bars of 5 and 2%. Ten measured gaps, of eight compositions from In:Ga:Zn 1:0:1 to Ga₂O₃, were compared with the nearest of ours. On average HSE06's were 21% too narrow, which misses our bar of 15%, r²SCAN's 56%, TASK's 25% and those of G₀W₀ on r²SCAN 6%, while HISS's were 8% too wide, DD-PBE0's 9% and DD-RSH-CAM's 34%. A measured gap is an extrapolated onset, which leaves out the tail states that set these. HSE06's changes with composition were off by 18% of the measured changes (0.14 eV), within our bar of 50%. With no bar set, for InGaZnO₄ and Ga₂O₃ the root of DD-PBE0's ε∞ was 3 to 5% under the refractive index at 620 to 980 nm, and that ε∞ with the ions' part was 1 and 10% over the static permittivity. The masses and edges weren't checked.", "cell": 4, "structure_in_r²SCAN": {"cube's_side_Å": 13.0351, "positions_Å": ["In 8.009 8.808 12.650", "In 11.641 8.441 2.930", "In 8.776 6.346 4.703", "In 3.282 6.892 6.138", "In 0.287 11.104 1.224", "In 6.819 11.537 1.021", "In 12.260 8.969 9.009", "In 6.999 3.260 7.931", "In 9.992 11.598 1.820", "In 11.171 4.263 2.815", "In 12.541 3.461 11.965", "In 6.446 6.275 1.976", "In 2.643 10.113 3.987", "In 1.702 4.195 8.246", "In 0.272 8.674 6.088", "In 12.368 11.958 11.378", "In 9.580 0.854 12.417", "In 1.943 7.048 3.038", "In 10.401 6.620 11.195", "In 7.202 5.758 10.520", "In 3.730 1.210 8.368", "In 10.662 3.489 9.343", "In 8.286 9.072 2.900", "In 1.232 3.659 2.120", "Ga 2.599 8.740 9.016", "Ga 4.290 5.654 8.886", "Ga 6.266 12.563 6.900", "Ga 4.436 10.610 11.878", "Ga 4.955 7.734 11.273", "Ga 8.615 4.293 0.103", "Ga 9.852 3.657 6.131", "Ga 2.158 11.867 10.050", "Ga 3.078 3.221 11.085", "Ga 0.688 6.473 10.535", "Ga 0.659 5.122 5.098", "Ga 0.540 12.206 4.609", "Ga 2.638 1.506 4.325", "Ga 9.430 7.424 7.949", "Ga 12.030 1.256 1.474", "Ga 8.174 11.924 4.449", "Ga 6.403 6.950 7.080", "Ga 3.106 11.540 6.976", "Ga 0.307 1.312 9.060", "Ga 10.987 10.552 5.117", "Ga 4.164 3.488 6.275", "Ga 7.954 9.693 6.387", "Ga 1.666 9.052 11.883", "Ga 0.124 6.161 0.596", "Ga 5.538 3.324 0.301", "Ga 1.687 1.070 0.027", "Ga 8.703 0.712 8.659", "Ga 4.307 1.091 2.048", "Ga 5.420 10.007 8.380", "Ga 4.609 0.582 11.860", "Ga 7.015 11.915 10.549", "Ga 11.946 8.636 12.719", "Ga 4.347 8.775 1.190", "Ga 9.710 1.578 3.858", "Ga 12.157 5.779 7.474", "Ga 3.590 5.627 0.476", "Zn 9.745 6.634 1.344", "Zn 11.114 0.426 6.541", "Zn 5.620 8.768 4.387", "Zn 0.625 2.143 6.134", "Zn 7.282 2.259 11.028", "Zn 4.443 3.960 3.202", "Zn 10.285 10.848 7.984", "Zn 9.900 10.483 11.084", "Zn 7.689 8.755 9.666", "Zn 7.144 3.656 4.444", "Zn 7.254 1.301 2.116", "Zn 5.344 12.113 3.980", "O 8.017 3.810 6.217", "O 5.660 8.201 2.495", "O 11.219 7.302 8.055", "O 7.237 5.498 3.702", "O 1.547 2.533 11.927", "O 7.252 10.906 3.187", "O 0.699 7.902 0.035", "O 4.601 9.348 10.454", "O 12.500 9.526 4.427", "O 11.032 4.658 10.948", "O 10.298 1.953 5.571", "O 5.468 2.567 1.991", "O 5.989 5.440 8.026", "O 3.355 4.949 7.119", "O 5.802 12.959 2.099", "O 12.531 4.334 1.046", "O 3.011 4.576 9.840", "O 4.018 1.712 10.477", "O 10.064 8.715 11.923", "O 2.920 2.747 2.931", "O 8.431 0.060 0.960", "O 12.245 7.676 10.694", "O 5.247 7.342 5.709", "O 6.772 12.873 5.124", "O 2.756 2.315 5.971", "O 10.121 10.127 3.420", "O 3.511 0.883 0.384", "O 0.585 12.872 10.113", "O 12.252 2.409 10.054", "O 6.795 4.641 0.481", "O 0.023 4.072 3.770", "O 0.622 5.312 11.921", "O 8.757 2.718 12.242", "O 8.823 6.960 9.624", "O 3.732 0.263 3.598", "O 1.822 11.248 5.682", "O 5.905 11.631 9.157", "O 1.883 2.225 8.763", "O 2.127 7.652 10.614", "O 6.348 8.384 8.309", "O 4.536 5.447 2.047", "O 11.711 9.685 1.275", "O 10.764 4.540 7.524", "O 0.863 12.514 12.821", "O 11.816 12.505 1.773", "O 3.648 9.972 7.834", "O 0.411 4.055 6.592", "O 5.966 1.829 12.364", "O 9.850 7.403 3.232", "O 11.840 12.190 5.194", "O 4.973 2.738 7.739", "O 6.467 10.668 6.846", "O 12.951 6.853 2.561", "O 3.523 12.134 11.244", "O 7.080 0.882 7.847", "O 5.624 9.889 0.260", "O 7.986 10.347 10.833", "O 10.222 4.794 4.676", "O 3.079 9.755 12.875", "O 11.002 2.175 2.684", "O 11.505 1.707 12.787", "O 7.651 8.580 4.906", "O 2.359 5.644 4.554", "O 10.467 12.023 12.144", "O 0.319 5.604 8.910", "O 11.306 10.637 9.749", "O 1.785 10.092 10.158", "O 11.326 6.864 0.234", "O 9.997 12.709 7.981", "O 8.170 0.397 10.505", "O 4.326 7.261 12.993", "O 0.781 1.702 1.520", "O 3.955 4.040 12.605", "O 0.979 8.604 8.014", "O 1.952 5.588 1.359", "O 11.563 9.839 6.871", "O 12.643 1.170 7.402", "O 5.911 12.140 12.046", "O 4.442 12.832 6.799", "O 2.478 12.545 8.397", "O 12.837 6.561 5.921", "O 0.902 0.971 4.577", "O 4.590 10.409 4.444", "O 9.155 10.985 5.760", "O 1.217 11.350 3.056", "O 8.548 10.285 0.959", "O 2.108 8.297 5.032", "O 5.243 3.652 4.866", "O 8.941 9.265 7.951", "O 2.888 8.734 2.367", "O 8.674 5.778 12.044", "O 6.842 7.827 11.310", "O 3.492 7.256 8.232", "O 9.576 4.743 1.581", "O 9.453 12.838 3.550", "O 8.125 2.372 3.393", "O 9.105 2.490 8.550", "O 8.281 6.715 6.719", "O 8.031 7.568 1.307", "O 7.056 3.779 9.950", "O 0.008 10.129 12.161", "O 5.110 6.100 10.503"], "greatest_shear_stress_from_being_held_cubic_GPa": 1.4}, "network_in_r²SCAN": {"percent_of_atoms_by_their_number_of_bonds": {"In": {"4": 4, "5": 71, "6": 25}, "Ga": {"4": 67, "5": 28, "6": 6}, "Zn": {"4": 75, "5": 25}, "O": {"2": 1, "3": 71, "4": 28}}, "bonds'_quartiles_Å": {"In–O": [2.085, 2.136, 2.205], "Ga–O": [1.843, 1.872, 1.92], "Zn–O": [1.941, 1.976, 2.057]}, "percent_of_linked_polyhedra_that_share": {"a corner": 84, "an edge": 16, "a face": 0}, "radius_of_a_cell's_widest_void_to_the_nuclei_Å": 2.6, "Bragg_strength": 0.13, "percent_of_crystal-like_atoms": 3, "mean_Bader_charges_e": {"In": 1.95, "Ga": 1.96, "Zn": 1.32, "O": -1.3}}, "edge_states_in_HSE06": {"highest_filled": {"atoms_that_it_is_spread_over": 19, "percent_on": {"In": 2, "Ga": 2, "Zn": 8, "O": 88}}, "lowest_empty": {"atoms_that_it_is_spread_over": 149, "percent_on": {"In": 24, "Ga": 17, "Zn": 6, "O": 52}}}, "warnings_on_these_values": ["permittivities: soft_polar_mode"], "values": {"gap, in eV": {"r²SCAN": 1.7, "TASK": 2.71, "HSE06": 2.83, "HISS": 3.78, "DD-PBE0": 3.84, "DD-RSH-CAM": 4.61, "G₀W₀ on r²SCAN": 3.3}, "valence edge against a reference at the O atoms, in eV": {"r²SCAN": -10.36, "TASK": -10.87, "HSE06": -11.19, "HISS": -12.23, "DD-PBE0": -11.83, "DD-RSH-CAM": -12.62}, "conduction edge against a reference at the O atoms, in eV": {"r²SCAN": -8.65, "TASK": -8.16, "HSE06": -8.36, "HISS": -8.45, "DD-PBE0": -7.99, "DD-RSH-CAM": -8.01}, "electron's effective mass, in m₀": {"r²SCAN": 0.246, "TASK": 0.305, "HSE06": 0.27}, "optical permittivity ε∞": {"r²SCAN": 3.91, "DD-PBE0": 3.53}, "ions' part of the static permittivity": {"r²SCAN": 9.3}, "density, in g/cm³": {"r²SCAN": 5.76}, "mean In–O bond, in Å": {"r²SCAN": 2.16}, "mean Ga–O bond, in Å": {"r²SCAN": 1.897}, "mean Zn–O bond, in Å": {"r²SCAN": 2.009}, "mean number of bonds of In": {"r²SCAN": 5.21}, "mean number of bonds of Ga": {"r²SCAN": 4.39}, "mean number of bonds of Zn": {"r²SCAN": 4.25}, "mean number of bonds of O": {"r²SCAN": 3.27}}, "ageing_in_r²SCAN": {"trials": 378, "of_which_lowered_the_cell": 0, "lower_forms_taken": 0, "each_cell's_fall_in_energy_eV": [0.0], "like_trials_afterwards_at_random_sites": 24, "falls_of_over_0.04_eV_in_those": []}, "note_on_the_runs": "A run of the ageing, or of its test, holds dozens to hundreds of relaxations, of which only the longest gives the steps and atoms below. A figure in a warning there is one run's.", "run_times": ["anneals by molecular dynamics, and relaxations with a learned potential, and not DFT, 7 runs (174 atoms): 126 to 1,108 s each on one shared H100.", "r²SCAN relaxation of the atoms and the volume, in our DFT code (174 atoms): 39 s on 16 vCPUs (AMD EPYC).", "r²SCAN relaxations that age the cell, in our DFT code, 2 runs (173 to 175 atoms): 156 to 1,213 s each on one H200.", "permittivities by perturbation theory, in r²SCAN and then DD-PBE0, in our DFT code (174 atoms): 186 s on one H200.", "single points in r²SCAN, TASK, HSE06, HISS, DD-PBE0, DD-RSH-CAM, with the search for lower states, in our DFT code (174 atoms): 211 s on one H200.", "G₀W₀ on r²SCAN, in our DFT code (174 atoms): 45 s on one H200.", "effective masses by perturbation theory, in r²SCAN, TASK and HSE06, in our DFT code (174 atoms): 22 s on one H200.", "r²SCAN relaxations that test the cell's ageing, in our DFT code (173 atoms): 90 s on one H200."]}